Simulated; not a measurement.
{"formula": "In3AsO7", "space_group": "C222_1", "property": "relaxed structure and formation energy", "method": {"name": "r²SCAN", "program": "dft", "known_error": "On oxides and halides in our tests, it missed measured formation enthalpies by 0.07 eV per atom and volumes by 1% on average. Its competing phases and elements may have used any of our builds. Put on one zero, their energies agreed within 0.13 meV per atom in nine of ten, but about one magnetic run in fifty ended in another state."}, "notes": ["A learned potential took the relaxation's first steps, and DFT finished it. No distortion of lower symmetry was looked for, except any that an order of spins or orbitals brings, so the crystal may be unstable against one.", "The hull is built from a list of measured and predicted phases of these elements, in the same method. Most of those were relaxed by a learned potential and then loosely by DFT, which in a few left the potential's cell as it was.", "A label such as In1 counts that element's sites, in the structure's order.", "Our list of phases has no other structure of this formula, so none was compared.", "The gap of an oxide of Zn, Cd, In or tetravalent Sn in r²SCAN is often half the real one."], "caution": "Some of these results are doubtful; see the notes after them.", "structure": {"cell": {"a": 7.125, "b": 9.996, "c": 7.019}, "sites": [["In", "4a", 0.0196, 0, 0], ["In", "8c", 0.2379, 0.2652, 0.7522], ["As", "4a", 0.5015, 0, 0], ["O", "4b", 0, 0.1286, 0.25], ["O", "4b", 0, 0.5493, 0.25], ["O", "4b", 0, 0.86, 0.25], ["O", "8c", 0.1825, 0.3738, 0.0256], ["O", "8c", 0.1903, 0.3768, 0.4775]], "relaxed_in": "r²SCAN", "before_relaxation": {"source": "a calculated one from the Alexandria database", "space_group": "C222_1", "cell": {"a": 7.226, "b": 10.148, "c": 7.125}, "sites": [["In", "4a", 0.0211, 0, 0], ["In", "8c", 0.2382, 0.2649, 0.7524], ["As", "4a", 0.5018, 0, 0], ["O", "4b", 0, 0.1286, 0.25], ["O", "4b", 0, 0.5505, 0.25], ["O", "4b", 0, 0.8599, 0.25], ["O", "8c", 0.1833, 0.3734, 0.0249], ["O", "8c", 0.1917, 0.3766, 0.4783]]}}, "values": {"formation_energy_eV_per_atom": -1.689, "energy_above_hull_meV_per_atom": 25, "cohesive_energy_eV_per_atom": 4.41, "band_gap_eV": 1.53, "gap_is_direct": false, "least_direct_gap_eV": 1.77, "density_g_per_cm3": 7.06, "volume_Å3_per_atom": 11.36, "magnetic_order": "none", "dimensions_of_bonding": 3, "is_polar": false, "nearest_neighbours_Å": {"As–O": 1.81, "In–O": 2.11}, "neighbours": {"In1": "8 O (6 at 2.18 to 2.41 and 2 at 2.72 Å)", "In2": "7 O at 2.11 to 2.51 Å", "As": "6 O (2 at 1.81, 2 at 1.82 and 2 at 1.85 Å) [AsO₆ octahedron, angles 84 to 96°]", "O1 and O3": "4 In at 2.11 to 2.25 Å", "O2": "2 As at 1.82 Å (149° apart) and 2 In at 2.51 Å", "O4": "1 As at 1.81 Å and 3 In (1 at 2.19, 1 at 2.24 and 1 at 2.72 Å)", "O5": "1 As at 1.85 Å and 3 In (1 at 2.19, 1 at 2.25 and 1 at 2.41 Å)"}, "shortest_distances_of_other_pairs_Å": {"In–In": 3.39}, "lowest_mixture_of_other_formulas": [{"formula": "InAsO4", "space_group": "Pbcn", "share_of_atoms": 0.545, "formation_energy_eV_per_atom": -1.599, "structure_is_from": "our own calculations"}, {"formula": "In2O3", "space_group": "Ia-3", "share_of_atoms": 0.455, "formation_energy_eV_per_atom": -1.851, "structure_is_from": "the Materials Project"}], "energy_above_that_mixture_meV_per_atom": 25}, "notes_on_the_results": {"notes": ["In a separate calculation of its elastic constants at 0 K, a strain lowered the structure's energy, so it came out mechanically unstable. These values are for it undistorted.", "Through its 8 O, In1 shares edges with 10 In and 2 As. Through its 7 O, In2 shares edges with 7 In and 2 As, and corners with 1 In and 2 As. Through its 6 O, As shares edges with 6 In, and corners with 4 In and 2 As (As–O–As 149°).", "The formation energy is relative to tetragonal In, black As (not its usual form) and O₂ molecules.", "The relaxed crystal is itself among the listed phases, one from Alexandria.", "No moments survive from a start with parallel spins.", "The band gap is indirect, from the zone-boundary point k = (0, 1, 0) to Γ. The least direct gap lies at Γ. Here k is in the reciprocal axes of the conventional cell."]}, "run_times": {"relaxation_and_ground_state": ["The learned potential PET-MAD, first guess at the structure, which DFT may not use (22 atoms): 12 s on 4 vCPUs (AMD EPYC).", "r²SCAN single point, 2 runs (22 atoms): 25 s (48 k-points, spin-polarised) and 45 s (144 k-points) on 4 vCPUs.", "r²SCAN relaxation (22 atoms, 48 k-points, 7 steps): 18 s on 4 vCPUs (AMD EPYC 9R45).", "r²SCAN single point with band energies, 2 runs (22 atoms, 48 k-points): 14 s (bands at 8 k-points) and 40 s (bands at 53 k-points) on 4 vCPUs.", "Together these used 10 vCPU-minutes."]}}